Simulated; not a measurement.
{"material": "BiTeBr on PtSe₂", "family": "stacked monolayers of unlike semiconductors", "design": {"first": "PtSe2", "second": "BiTeBr"}, "what": "The band offsets of one monolayer on another. The barrier for an electron is the second sheet's conduction edge less the first's, and for a hole the first's valence edge less the second's. Where a sheet's two faces are of different elements, the one named last faces the other sheet. A polar sheet's free structure may be given either way up. No sheet's stability was tested. Structures are Cartesian, in Å.", "method": "The programs are VASP 6.6.1 (our patched build r9) and our DFT code, both without spin polarisation. Each free sheet is relaxed in r²SCAN+rVV10 in VASP, within its structure type, after a rough relaxation in PBEsol. Its band edges against the vacuum are from HSE06 in VASP, plus a shift by spin–orbit coupling. Its r²SCAN edges, which are given for comparison, are also VASP's, without the coupling. For PtSe₂, the spin–orbit shift is from r²SCAN in VASP. For BiTeBr, the spin–orbit shift is the difference between HSE06's bands with and without the coupling, in our DFT code. That sheet's bands are then interpolated onto a finer k-mesh, with the help of r²SCAN's bands with the coupling, also from our DFT code. The rise in the vacuum level across BiTeBr is from HSE06 in VASP, plus what the coupling adds to it in our DFT code's HSE06. A slightly strained common cell gives the spacing, the binding and the dipole that joining makes, which is added to the offsets. The stack is relaxed in r²SCAN+rVV10 in VASP, with no dipole correction. Its binding and dipole are from single points in r²SCAN+rVV10 in our DFT code, with a dipole correction and without spin–orbit coupling. The common cell stands for a twisted or incommensurate stack, on which the spacing and binding depend. The sheets' mixing of states and screening of each other are left out, as are excitons, and an alloy is one ordered cell. The check against measurements used only VASP, with spin–orbit shifts from r²SCAN, so the steps in our DFT code are untested against measurement.", "check_against_measurements": {"summary": "No barrier for electrons was scored against a measurement in this family. Five between dichalcogenides of Mo, W or Pt were missed by 0.07 eV on average (Baranowski 2017, Li 2021, Catanzaro 2023, Zhao 2024, Zhang 2025). The one that was found for another sheet, from MoS₂ into BN, is converted from two measurements for holes that disagree (Xing 2020, Huberich 2026), and the calculation is 1.3 eV under their mean. The barrier for holes failed its check, mostly through doubtful measurements that it missed by up to 2.8 eV, as from WSe₂ into SnS₂ (Zribi 2019). It was 0.4 to 0.5 eV too small into BN from three dichalcogenides (Ulstrup 2019, Sushko 2020, Magorrian 2022), and 0.4 too large from MoSe₂ into PbI₂ (Xiao 2020). From WS₂ into GaS it is 0.97 eV, against 0.58 for stoichiometric GaS and 0.92 for a sulphur-poor film (Lu 2021). The least change below is a guess from those misses. No binding energy was checked.", "properties": {"barrier for electrons": {"bar": "unchecked", "least_change_taken_as_resolved": "0.6 eV"}}, "failed": {"barrier for holes": "an error in a change of 1.12 eV, against a bar of 0.35 and 1.07 for predicting no change, mostly through three doubtful measurements among nine"}}, "first": {"name": "PtSe2", "formula": "PtSe2", "structure_type": "octahedra, like CdI₂", "edges_against_the_facing_vacuum_eV": {"r2SCAN": {"valence": -5.928, "conduction": -4.34}, "HSE06": {"valence": -6.099, "conduction": -4.167}, "HSE06_with_spin_orbit_shift": {"valence": -5.895, "conduction": -4.154}}, "edges_in_this_cell's_zone": ["Γ", "0.49 Å⁻¹ from Γ"], "gap_eV": 1.741, "least_direct_gap_eV": 2.075, "vacuum_rise_from_far_to_facing_side_eV": 0.0, "before_relaxing": {"symbols": ["Se", "Pt", "Se"], "cell": [[3.6608, 0.0, 0.0], [-1.8304, 3.170346, 0.0], [0.0, 0.0, 16.888908]], "positions": [[-0.0, 2.113564, 7.0], [0.0, 0.0, 8.444454], [1.8304, 1.056782, 9.888908]]}, "relaxed": {"symbols": ["Se", "Pt", "Se"], "cell": [[3.688999, 0.0, 0.0], [-1.844499, 3.194767, 0.0], [0.0, 0.0, 16.65252]], "positions": [[-0.0, 2.129845, 7.0], [-0.0, 0.0, 8.32626], [1.844499, 1.064922, 9.65252]]}}, "second": {"name": "BiTeBr", "formula": "BiTeBr", "structure_type": "octahedra, like CdI₂", "edges_against_the_facing_vacuum_eV": {"r2SCAN": {"valence": -6.791, "conduction": -4.794}, "HSE06": {"valence": -7.059, "conduction": -4.787}, "HSE06_with_spin_orbit_shift": {"valence": -6.918, "conduction": -5.692}}, "edges_in_this_cell's_zone": ["0.24 Å⁻¹ from Γ", "Γ"], "gap_eV": 1.226, "least_direct_gap_eV": 1.325, "vacuum_rise_from_far_to_facing_side_eV": 1.069, "before_relaxing": {"symbols": ["Br", "Bi", "Te"], "cell": [[4.0326, 0.0, 0.0], [-2.0163, 3.492334, 0.0], [0.0, 0.0, 17.483081]], "positions": [[0.0, 2.328223, 7.0], [0.0, 0.0, 8.591157], [2.0163, 1.164111, 10.483081]]}, "relaxed": {"symbols": ["Br", "Bi", "Te"], "cell": [[4.280194, 0.0, 0.0], [-2.140097, 3.706757, 0.0], [0.0, 0.0, 17.579722]], "positions": [[-0.0, 2.471171, 7.0], [-0.0, 0.0, 8.828595], [2.140097, 1.235586, 10.579722]]}}, "alignment": "type II, with electrons in BiTeBr and holes in PtSe₂, 0.20 eV apart", "barriers_from_first_into_second_eV": {"electron": -1.54, "hole": 1.024}, "stack": {"principal_strains": [[0.0024, 0.0024], [-0.0024, -0.0024]], "spacing_A": 3.405, "rigid_binding_meV_per_A2": 11.49, "rise_of_second_sheet_by_the_dipole_eV": -0.002, "before_relaxing": {"symbols": ["Se", "Pt", "Se", "Se", "Pt", "Se", "Se", "Pt", "Se", "Se", "Pt", "Se", "Br", "Bi", "Te", "Br", "Bi", "Te", "Br", "Bi", "Te"], "cell": [[7.395777, 0.0, 0.0], [-3.697888, 6.404931, 0.0], [0.0, 0.0, 23.544242]], "positions": [[-0.0, 2.134977, 7.0], [0.0, 0.0, 8.32626], [1.848944, 1.067488, 9.65252], [-1.848944, 5.337443, 7.0], [-1.848944, 3.202466, 8.32626], [-0.0, 4.269954, 9.65252], [3.697888, 2.134977, 7.0], [3.697889, 0.0, 8.32626], [5.546832, 1.067488, 9.65252], [1.848944, 5.337443, 7.0], [1.848944, 3.202466, 8.32626], [3.697888, 4.269954, 9.65252], [1.542629, 2.304977, 12.96452], [0.31, 4.439954, 14.793115], [-0.922629, 2.304977, 16.544242], [5.240518, 0.17, 12.96452], [4.007889, 2.304977, 14.793115], [2.775259, 0.17, 16.544242], [-2.155259, 4.439954, 12.96452], [0.31, 0.17, 14.793115], [2.775259, 4.439954, 16.544242]]}, "relaxed": {"symbols": ["Se", "Pt", "Se", "Se", "Pt", "Se", "Se", "Pt", "Se", "Se", "Pt", "Se", "Br", "Bi", "Te", "Br", "Bi", "Te", "Br", "Bi", "Te"], "cell": [[7.395777, 0.0, 0.0], [-3.697888, 6.404931, 0.0], [0.0, 0.0, 23.637265]], "positions": [[-0.002171, 2.135392, 7.00074], [-0.000232, -0.000715, 8.319503], [1.851578, 1.058669, 9.638337], [-1.847761, 5.340325, 7.0], [-1.849247, 3.206498, 8.321218], [0.002837, 4.269821, 9.648916], [3.698334, 2.135769, 7.001081], [3.700144, -0.000851, 8.320647], [5.549671, 1.077742, 9.631697], [1.849332, 5.33371, 7.000602], [1.847401, 3.199809, 8.323152], [3.690087, 4.268364, 9.643248], [1.538422, 2.320641, 13.045219], [0.310538, 4.440049, 14.873563], [-0.92437, 2.301809, 16.637188], [5.233754, 0.152795, 13.053881], [4.006958, 2.306035, 14.885075], [2.773731, 0.173009, 16.636934], [-2.144329, 4.441017, 13.038552], [0.310359, 0.169043, 14.885848], [2.778073, 4.440519, 16.637265]]}}, "run_times": ["HSE06 bands of a free sheet in our DFT code, on 12×12 k-points (3 atoms): 24 s on 16 vCPUs (Intel Xeon).", "HSE06 bands of a free sheet with spin–orbit coupling in our DFT code, on 12×12 k-points (3 atoms): 322 s on 16 vCPUs (AMD EPYC).", "r²SCAN bands of a free sheet with spin–orbit coupling in our DFT code, on 24×24 k-points (3 atoms): 55 s on 16 vCPUs (Intel Xeon).", "single point in r²SCAN+rVV10, in our DFT code, 3 runs (9 to 21 atoms): 14 to 23 s each on 8 vCPUs (AMD EPYC)."]}